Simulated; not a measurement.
{"step": "SiH4* → SiH3* + H*", "covered_by": "Si*, 3 in the cell, or 2.6 a nm²", "face": "NiSi(111)", "about": "Part of a network of reactions for the thermal atomic layer deposition of NiSi on itself. The slab was cut from the crystal at rev-vdW-DF2's lattice (a = 5.156, b = 3.364, c = 5.600 Å), and is 8.2 Å thick, with its lowest 57% of atoms held and Ni and Si outermost. In rev-vdW-DF2 it had the lowest surface energy, by only 1 to 3%, of 39 endings of 9 low-index faces that aren't polar, each in its smallest cell, at chemical potentials midway between those of the film's equilibria with its two neighbouring solids. In rev-vdW-DF2's tests of this slab with Cl, CO and an adatom, a finer k-mesh than the energies' moved an energy of adsorption by up to 0.01 eV (0.8%), a wider cell (where the site was the same) by 0.009 eV (0.7%), and more held layers by 0.03 eV (2.3%), where the percentages are of those energies' mean size.", "method": "Plane-wave PAW DFT in our DFT code. rev-vdW-DF2 made the structures and vibrations, from starts that learned potentials proposed, and r²SCAN+rVV10, optB88-vdW and RPBE are single points on those structures. optB88-vdW is close kin to rev-vdW-DF2, so their agreement shows little. RPBE has no dispersion, so it binds large fragments too weakly, to the slab and to each other. A star marks what is adsorbed. Energies are electronic, with no zero-point energy unless they say so. PET-MAD ran with D3 dispersion. The slab is Ni42Si48, with its lowest 51 atoms held, in a cell of 1.16 nm² by 25 Å, with a dipole correction. Its k-mesh is 2×2 shifted for structures and 3×3 shifted for energies, which are extrapolated from a Gaussian smearing of 0.2 eV. Each energy had a search for lower electronic states. rev-vdW-DF2's also tested for a magnet, and the other methods have spin only where it found one. In a bond or a structure the slab's atoms are marked (s) and the layer's (l), and z is from the slab's highest atom under the layer alone. Atoms count as bonded within 1.22 times the sum of their covalent radii plus 0.1 Å, and hollows of different stacking aren't told apart. Wavenumbers are with the slab held still, so by the reduced mass the stretch of a bond to one of its atoms is too low, by up to about half where that atom is much the lighter. The layer is held still too, so the stretch of a heavy atom's bond to one of its light atoms can be several times too low. The layer serves as the surface. Its atoms stay near their places in the lowest arrangement found in which all touch the slab, and none of the slab's moves by over about 1.8 Å. Each energy is taken against that layer alone. Whatever the equation names is added to the whole layer. Whether such a layer would form, or last at a process's temperature, isn't tested here. Each reactant and product is at its lowest found, in a cell of its own with the whole layer. But SiH4* was sought by landing the free molecule, so a lower form may lie behind a barrier. A path may pass through such a form, and the values still count from the given one.", "the_layer_alone_in_rev-vdW-DF2": {"copies_by_their_bonds": {"Si to 2 Ni and 3 Si": 3}}, "search": "The learned potential PET-MAD began 18 scans and 40 guesses with the bonds half made, and refined the lowest. DFT tried 2 of its lowest paths, and a lower one may exist. Moves between sites are taken to be faster than the step.", "known_errors": ["Against 15 barriers of small molecules on Ru, Rh, Ir and NiAl, derived from measurements (three are those of functionals that match molecular beams, one of them RPBE), the mean absolute error was 0.41 eV (46% of the mean size) in rev-vdW-DF2, 0.50 (55%) in r²SCAN+rVV10, 0.35 (39%) in optB88-vdW and 0.16 (18%) in RPBE. On average rev-vdW-DF2 put the 7 from the gas 0.56 eV (77%) too low, the 5 splittings on the surface 0.29 eV (31%) too low and the 3 recombinations 0.28 eV (22%) too high. In rev-vdW-DF2, 29 differences between them of over 0.2 eV (0.87 on average) were 58% off, and 86% had the right sign. So rev-vdW-DF2 missed our pass mark (0.2 eV and 25%, with differences under 50% off and 85% right in sign). RPBE met it. Trends between faces are barely tested. No measured case had a halogen, a precursor or a large ligand, or was on Mo or a silicide.", "That check is of clean faces. Among spectators only two values were checked, water's binding among O on Ru and CO's barrier to burning among O on Rh (with 0.44 of a layer, against the measured 0.5), and the mean absolute error was 0.18 eV (20% of the mean size) in rev-vdW-DF2, 0.33 (37%) in r²SCAN+rVV10, 0.18 (21%) in optB88-vdW and 0.27 (30%) in RPBE. These are too few for a pass.", "A lower arrangement may exist. A fragment that is no step's reactant has seldom had such a start.", "Of 161 random states and tops on covered faces, a search twice as long from another seed found one lower by over 0.1 eV for 29 (18%), by 1.12 eV at most, and only a higher one for 25. It found one for 1 of the 2 that had none.", "In 14 random cases with no spin in the narrower cells, VASP's r²SCAN+rVV10 gave the saddles' heights over their two ends within 0.008 eV of this program's on average (1.0% of their mean size), and 0.04 eV at worst."], "outcome": "The top is a saddle that was converged on DFT's forces, with a negative curvature along its mode. DFT relaxations from its two sides gave the structures before and after it. Those could stop at 0.05 eV/Å, so either may be a shelf and no true minimum.", "top_above_the_reactants_eV": {"covered": {"rev-vdW-DF2": 0.29, "r²SCAN+rVV10": 0.27, "optB88-vdW": 0.39, "RPBE": 0.52, "range": "0.25 eV, 68% of their mean size (0.12 eV without RPBE)"}, "clean": {"rev-vdW-DF2": 0.2, "r²SCAN+rVV10": 0.15, "optB88-vdW": 0.25, "RPBE": 0.25}}, "top_above_the_free_molecule_eV": {"covered": {"rev-vdW-DF2": 0.06, "r²SCAN+rVV10": 0.05, "optB88-vdW": 0.1, "RPBE": 0.63, "range": "0.58 eV, 276% of their mean size (0.05 eV without RPBE)", "signs": "agree"}, "clean": {"rev-vdW-DF2": -0.07, "r²SCAN+rVV10": -0.13, "optB88-vdW": -0.06, "RPBE": 0.38}}, "top_above_the_products_eV": {"covered": {"rev-vdW-DF2": 1.03, "r²SCAN+rVV10": 1.18, "optB88-vdW": 1.09, "RPBE": 1.23, "range": "0.20 eV, 18% of their mean size (0.15 eV without RPBE)"}, "clean": {"rev-vdW-DF2": 1.41, "r²SCAN+rVV10": 1.59, "optB88-vdW": 1.44, "RPBE": 1.44}}, "reaction_energy_eV": {"covered": {"rev-vdW-DF2": -0.74, "r²SCAN+rVV10": -0.91, "optB88-vdW": -0.71, "RPBE": -0.72, "range": "0.20 eV, 26% of their mean size (0.20 eV without RPBE)", "signs": "agree"}, "clean": {"rev-vdW-DF2": -1.21, "r²SCAN+rVV10": -1.43, "optB88-vdW": -1.19, "RPBE": -1.19}}, "rise_of_the_top_from_the_clean_face_eV": {"rev-vdW-DF2": 0.14, "r²SCAN+rVV10": 0.17, "optB88-vdW": 0.16, "RPBE": 0.25, "range": "0.11 eV, 61% of their mean size (0.03 eV without RPBE)", "signs": "agree"}, "rates": {"about": "By transition-state theory, at kT/h over the highest in free energy of the top and the two sides, with no tunnelling, diffusion or count of equivalent paths. Where two fragments meet, a constant is per site, and is to be multiplied by both coverages. The adsorbate's atoms vibrate harmonically on a rigid slab, with imaginary modes and those under 50 cm⁻¹ raised to that, which understates the entropy of what is loosely bound. They leave out the layer's own vibrations and the entropy of its arrangements.", "°C": [200, 300, 400], "forward": {"rev-vdW-DF2_zero_point_change_to_the_top_eV": -0.03, "rev-vdW-DF2_prefactor_over_the_top_at_300_°C_per_s": "7.9e+10", "log10_rate_constant_per_s": {"rev-vdW-DF2": [8.1, 8.5, 8.9], "r²SCAN+rVV10": [8.3, 8.7, 9.0], "optB88-vdW": [7.1, 7.7, 8.2], "RPBE": [5.7, 6.6, 7.2], "range": [2.6, 2.1, 1.8], "range_without_RPBE": [1.2, 1.0, 0.8]}}, "backward": {"rev-vdW-DF2_zero_point_change_to_the_top_eV": -0.02, "rev-vdW-DF2_prefactor_over_the_top_at_300_°C_per_s": "2.8e+12", "log10_rate_constant_per_s": {"rev-vdW-DF2": [1.7, 3.6, 4.9], "r²SCAN+rVV10": [0.1, 2.3, 3.8], "optB88-vdW": [1.1, 3.1, 4.5], "RPBE": [-0.5, 1.8, 3.4], "range": [2.2, 1.8, 1.5], "range_without_RPBE": [1.6, 1.3, 1.1]}}, "from_the_gas": {"about": "Of an ideal gas that is trapped at every collision, and then either leaves or takes this step, on 15 sites a nm².", "collisions_per_site_and_s_at_10_Pa": [14000.0, 13000.0, 12000.0], "log10_chance_per_collision": {"rev-vdW-DF2": [-3.2, -3.0, -2.8], "r²SCAN+rVV10": [-3.1, -2.9, -2.7], "optB88-vdW": [-3.6, -3.3, -3.1], "RPBE": [-9.3, -8.0, -7.1], "range": [6.2, 5.1, 4.4], "range_without_RPBE": [0.5, 0.4, 0.4]}}}, "in_rev-vdW-DF2": {"apart": {"SiH4*": "no bond to the slab", "H*": "H to 1 Si", "SiH3*": "Si to 1 Si"}, "along_the_path": {"before": {"eV_against_the_top_on_the_structures_mesh": -0.32, "parting_Si1–H5_Å": 1.49, "bonded": "no bond to the slab"}, "top": {"eV_against_the_top_on_the_structures_mesh": 0.0, "parting_Si1–H5_Å": 1.75, "bonded": "Si to 1 Ni; H to 1 Ni"}, "after": {"eV_against_the_top_on_the_structures_mesh": -0.45, "parting_Si1–H5_Å": 3.69, "bonded": "Si to 1 Ni and 1 Si; H to 1 Ni and 1 Si"}}, "at_the_top": {"bonds_to_the_slab_Å": {"Si1–Ni(s)": [2.47], "H5–Ni(s)": [1.55]}, "own_bonds_Å": {"Si1–H2": 1.49, "Si1–H3": 1.49, "Si1–H4": 1.5, "Si1–H5": 1.75}, "bader_charge_e": -0.02, "bader_charges_e": {"Si1": 2.32, "H2": -0.65, "H3": -0.64, "H4": -0.64, "H5": -0.42}, "work_function_eV": {"the_layer_alone": 4.85, "with_it": 4.71}, "wavenumbers_cm-1": "165i 74 87 137 339 471 591 809 852 899 909 1638 2114 2143 2155", "structure_Å": "Si1 0.00 0.00 2.25; H2 -1.45 0.01 2.59; H3 0.52 -1.40 2.32; H4 0.73 0.80 3.29; H5 0.12 1.41 1.22; Ni(s) 0.37 0.63 -0.10"}}, "notes": ["SiH4* is taken as it lands from the gas, with no full bond from its Si to the slab. A form with one may be much lower, and may be the one in which it lands on another face.", "On the clean face, the saddle's mode hardly changes the reacting Si–H distance, so it's mainly another motion, such as a turn, a slide or an approach to the slab.", "The two faces' tops are bound in unlike ways, so their difference includes a change of path.", "In RPBE the reactant lies above the free molecule at this structure, so barriers and rates from that state mean little there."], "run_times": ["a search for a fragment's layers with the learned potential PET-MAD (111 atoms): 1,681 s on 16 vCPUs (AMD EPYC).", "anneals by molecular dynamics, and relaxations with a learned potential, and not DFT (93 atoms): 109 s on one shared H100.", "relaxations with a learned potential, and not DFT (93 atoms): 1 s on one shared H100.", "rev-vdW-DF2 relaxation of a slab in our DFT code, 3 runs (93 atoms): 56 to 94 s each on 16 vCPUs (AMD EPYC).", "rev-vdW-DF2 single point on a slab in our DFT code, with a search for lower electronic states, 3 runs (93 to 98 atoms): 19 to 374 s each on 16 vCPUs (AMD EPYC).", "a search for a fragment's poses with the learned potential PET-MAD (98 atoms): 363 s on 16 vCPUs (Intel Xeon).", "a search for a step's saddles with the learned potential PET-MAD (98 atoms): 2,139 s on 16 vCPUs (Intel Xeon).", "rev-vdW-DF2 search for a saddle and its ends in our DFT code, with the learned potential PET-MAD choosing the steps (98 atoms): 796 s on 16 vCPUs (Intel Xeon).", "r²SCAN+rVV10 single point on a slab in our DFT code, with a search for lower electronic states, 2 runs (93 to 98 atoms): 116 to 221 s each on 16 vCPUs (AMD EPYC).", "optB88-vdW single point on a slab in our DFT code, with a search for lower electronic states, 2 runs (93 to 98 atoms): 39 to 43 s each on 16 vCPUs (AMD EPYC).", "RPBE single point on a slab in our DFT code, with a search for lower electronic states, 2 runs (93 to 98 atoms): 41 to 47 s each on 16 vCPUs (AMD EPYC).", "rev-vdW-DF2 force constants of an adsorbate by finite differences in our DFT code (98 atoms): 788 s on 16 vCPUs (Intel Xeon)."]}